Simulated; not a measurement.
{"stack_from_the_bottom_up": "Ru(0001) | about 3 F atoms per nm² | Ru(0001)", "subject": "The electrical resistance and the adhesion of a join that holds foreign atoms, such as an etch, a precursor or the air leaves, as at the floor of a via in a chip's wiring.", "series": ["Conductors on both sides of about 3 F atoms per nm² (what changes is the conductor)", "F between two crystals of Ru(0001) (what changes is its amount)", "About 3 foreign atoms per nm² between two crystals of Ru(0001) (what changes is their element)"], "method": {"structure": "Plane-wave PAW r²SCAN in our DFT code, at 0 K, with a smooth cutoff centred on 570 eV and no spin–orbit coupling. The slab has 91 atoms and 57 Å², with vacuum beyond it and a dipole correction. Its crystals share one plane lattice, at which each bulk was relaxed along the normal. Each lead's outer planes keep that bulk's spacing, and the upper ones move as one block. The rest was relaxed with 12 k-points in the plane and 0.2 eV of Gaussian smearing, without spin.", "search": "The learned potentials PET-MAD-XS and PET-MAD proposed forms, in 900 relaxations and short anneals. Those varied each crystal's translation and twin, the foreign atoms' places, and the number of each lead's atoms at its face (by whole formula units), which come from or go to its bulk. 4 of 4 independent searches ended within 0.01 J/m² of PET-MAD's lowest. r²SCAN relaxed 13 forms, and the lowest that kept both leads' crystals whole is given, whose start PET-MAD had put 0.02 J/m² over its own. The faces, their orientation and the repeat were chosen, and the foreign atoms were kept at the join and from forming a gas's molecules, so their loss wasn't tried.", "resistance": "Landauer transmission at zero bias between two semi-infinite perfect crystals, from plane-wave PAW DFT in our DFT code, in r²SCAN, PBEsol and LAK (the meta-GGA of Lebeda, Aschebrock and Kümmel), all on one structure. The junction's potential comes from a slab of 190 atoms, with about 15 Å or more of each crystal, k-points that span 38 Å or more, a Gaussian smearing of 0.1 eV and no search for lower electronic states. Each crystal's potential comes from a bulk run of its own. The plane waves fade out smoothly around 570 eV in r²SCAN, 510 eV in PBEsol and 570 eV in LAK. The conductance per area, G, is averaged over the electrons' energies at 300 K, with the atoms at rest, and is summed over 100 inequivalent k-points in r²SCAN, on a fixed mesh of 14×14. With G₁ and G₂ the perfect crystals' ballistic conductances, the specific resistance is 1/G − (1/G₁ + 1/G₂)/2, a formula that takes the arriving electrons' directions to be randomised. 1 fΩ m² is 10⁻¹⁵ Ω m².", "adhesion": "The work of separation is the least that was found for a cut at the join, with the foreign atoms free to take any place on either face, so a fast crack may need more. The leads' atoms only relax after each such move, though that can rebuild a face. None comes from or goes to the bulk on parting, so the faces keep any vacancies of the join. The potentials relaxed 686 partings, and r²SCAN their best 6. Those came from two independent searches, whose works differed by 0.05 J/m² (1.5%). They tried other places for the foreign atoms only in cuts that ran among them or within about a plane of the nearest, though then from any depth, and only relaxed the other cuts. Each half keeps the stack's plane lattice, and was shaken and relaxed by r²SCAN, with no other search for reconstructions. The energies are single points with 28 k-points and 0.15 eV of smearing, extrapolated to none, each with a search for lower electronic states, which tries other magnetic orders in r²SCAN only. PBEsol and RPBE use r²SCAN's structures, scaled evenly to their own mean volume of the two leads."}, "checks_and_errors": {"resistance": "This method missed its lab check. On sharp joins of 27 pairs of elemental metals, the main method differed from the resistances measured in cold, mostly sputtered multilayers by a factor of 1.8 on average, with 16 too high, and several off by over threefold. A magnet counted by a quarter of the sum of its two spins' resistances. Without the 4 pairs that mix most in those samples the mean factor was 1.6. Where two pairs' measurements differ by over 75%, it ordered them rightly 83% of the time. Through a layer of h-BN it was many orders of magnitude under the one measurement, whose transferred sheet may not have been in clean contact. We found no usable measurement for a conducting liner, a residue or a compound's join. As a second code, SIESTA with TBtrans repeated 88 of our smaller junctions in PBEsol, on the same structures and by the same formula. Of those, 53 had a liner or residue, and 81 were drawn at random. It gave no result on 2 more. It hadn't finished 2 more. Our DFT code's whole resistance differed from SIESTA's by a median 1.9%, and by at most 17%.", "adhesion": "Works of adhesion missed our lab check, on 12 similar pairs, nearly all with Cu. Clean cells at 0 K differed from the measurements, most of which were made hot, by 99% of their size on average (10 too high).", "our_tests_of_these_stacks": "In 12 stacks, longer leads with refined k-points moved the resistance by under 4%, but by 9% through graphene. In eight, denser k-points moved the work by under 1%. The structure is far less sure. Nearly tied forms have differed twofold in resistance. In ten such joins a repeat of 1.6 to 2 times the area, with nearly the same amount, changed the resistance by a median 11% and by up to 33%. It changed the work by a median 11% and by up to 43%, except that the weakest join's doubled. Those changes include any misses of the searches. In 12 drawn at random, a search of twice the effort from another seed ended over 0.01 J/m² lower twice and higher twice, by up to 0.09 J/m² (about 4% of a typical work). ", "limits": "A join with foreign atoms is in the lowest form that was found with the conductors' faces free to rearrange, and not as a process would leave it. Leads of one conductor are aligned or twinned, so their clean join has no ordinary grain boundary and little or no resistance, whereas two conductors' has its own. The repeat is too small for wide islands. Semilocal functionals can make an oxide or a halide conduct too well."}, "layers_in_r²SCAN": {"lower Ru": {"crystal": "hcp", "surface_cells": 9, "principal_strains_in_the_plane_percent": [0.0, 0.0], "strain_along_the_normal_percent": 0.0}, "F": {"atoms": {"F": 2}, "atoms_per_nm2": 3.5, "range_of_their_heights_A": 2.07}, "upper Ru": {"crystal": "hcp", "surface_cells": 9, "principal_strains_in_the_plane_percent": [0.0, 0.0], "strain_along_the_normal_percent": 0.0, "least_angle_between_its_closest_rows_and_those_of_the_crystal_below_deg": 0}, "the_conductor's_atoms_at_the_join_beyond_two_perfect_faces": -1}, "resistance": {"by_method": {"r²SCAN": {"specific_resistance_fOhm_m2": 0.219, "conductance_per_fOhm_m2": 1.237, "perfect_crystal's_ballistic_conductance_per_fOhm_m2": 1.7, "percent_of_channels_reflected": 27.1, "change_in_the_resistance_on_every_other_k_point_percent": 1.0}, "PBEsol": {"specific_resistance_fOhm_m2": 0.22, "conductance_per_fOhm_m2": 1.231, "perfect_crystal's_ballistic_conductance_per_fOhm_m2": 1.69, "percent_of_channels_reflected": 27.1, "change_in_the_resistance_on_every_other_k_point_percent": 1.0}, "LAK": {"specific_resistance_fOhm_m2": 0.217, "conductance_per_fOhm_m2": 1.245, "perfect_crystal's_ballistic_conductance_per_fOhm_m2": 1.71, "percent_of_channels_reflected": 27.1, "change_in_the_resistance_on_every_other_k_point_percent": 0.0}}, "range_across_methods_as_percent_of_their_mean": 1.3, "what_it_adds_to_a_via_of_10_by_10_nm_in_r²SCAN_ohm": 2.19}, "adhesion": {"the weakest cut": {"work_of_separation_J_m2": {"r²SCAN": 3.69, "PBEsol": 4.01, "RPBE": 2.82}, "F_atoms_on_each_half": {"lower": 0, "upper": 2}, "outer_layers_of_each_relaxed_half_ending_at_its_face": {"lower": "9 Ru / 9 Ru / 9 Ru", "upper": "9 Ru / 8 Ru / 2 F"}, "work_functions_of_the_parted_faces_in_r²SCAN_eV": {"lower half": 5.02, "upper half": 5.31}}}, "other_low_forms": [{"r²SCAN_energy_over_the_given_form_J_m2": 0.033, "r²SCAN_specific_resistance_fOhm_m2": 0.282}, {"r²SCAN_energy_over_the_given_form_J_m2": 0.077, "r²SCAN_specific_resistance_fOhm_m2": 0.263}], "with_copper_for_comparison": {"Cu(111) | about 3 F atoms per nm² | Cu(111)": {"specific_resistance_fOhm_m2": {"r²SCAN": 0.25, "PBEsol": 0.247, "LAK": 0.255}, "work_of_separation_J_m2": {"r²SCAN": 2.35, "PBEsol": 2.46, "RPBE": 1.5}, "notes": ["On parting, 1 Cu of the leads moved by over 1 Å (up to 2.6), and the work includes whatever that rebuilding gains."]}}, "bonds_and_charges_in_r²SCAN": {"F": {"its_atoms": {"F": {"atoms": 2, "mean_bader_charge_e": -0.65}}, "their_neighbours": {"F-F": {"shortest_A": 2.07}, "F-Ru": {"shortest_A": 2.04, "within_2.42_A": {"for_each_atom": 3.0, "mean_A": 2.05}}}, "the_leads'_atoms_within_its_range_of_heights": {"Ru": {"atoms": 8, "mean_bader_charge_e": 0.03}}, "the_leads'_atoms_that_it_touches_beyond_that_range": {"Ru": {"atoms": 6, "mean_bader_charge_e": 0.16}}}, "the leads' deeper relaxed planes": {"lower Ru": {"Ru": {"atoms": 18, "mean_bader_charge_e": 0.0}}, "upper Ru": {"Ru": {"atoms": 15, "mean_bader_charge_e": 0.0}}}, "net_bader_charge_e_per_nm2": {"F": -2.3}}, "notes": ["From the bottom up, the repeat's layers of atoms around the F are 9 Ru / 9 Ru / 1 F / 8 Ru / 1 F / 9 Ru / 9 Ru, with 2.1, 1.1, 1.0, 1.1, 1.1 and 2.1 Å between their mean heights. The plane there that the fewest bonds between the leads' atoms cross has 89% as many as in the lower crystal, counting a bond as fading from 2.72 to 3.04 Å.", "On parting, 1 Ru of the leads moved by over 1 Å (up to 2.9), and the work includes whatever that rebuilding gains."], "structure": {"about": "The relaxed slab. Its first 18 atoms and its next 18 are perfect crystal, which the lower and the upper lead continue.", "cell_A": [[8.1131, 0.0, 0.0], [-4.0565, 7.0261, 0.0], [0.0, 0.0, 33.0]], "atoms_A": [["Ru", 0.0, 0.0, 8.631], ["Ru", -1.352, 2.342, 8.631], ["Ru", -2.704, 4.684, 8.631], ["Ru", 2.704, 0.0, 8.631], ["Ru", 1.352, 2.342, 8.631], ["Ru", 0.0, 4.684, 8.631], ["Ru", 5.409, 0.0, 8.631], ["Ru", 4.057, 2.342, 8.631], ["Ru", 2.704, 4.684, 8.631], ["Ru", -2.704, 6.245, 6.5], ["Ru", 0.0, 1.561, 6.5], ["Ru", -1.352, 3.903, 6.5], ["Ru", 0.0, 6.245, 6.5], ["Ru", 2.704, 1.561, 6.5], ["Ru", 1.352, 3.903, 6.5], ["Ru", 2.704, 6.245, 6.5], ["Ru", 5.409, 1.561, 6.5], ["Ru", 4.057, 3.903, 6.5], ["Ru", -2.705, 6.248, 23.623], ["Ru", -0.001, 1.564, 23.623], ["Ru", -1.353, 3.906, 23.623], ["Ru", -0.001, 6.248, 23.623], ["Ru", 2.704, 1.564, 23.623], ["Ru", 1.352, 3.906, 23.623], ["Ru", 2.704, 6.248, 23.623], ["Ru", 5.408, 1.564, 23.623], ["Ru", 4.056, 3.906, 23.623], ["Ru", -0.001, 0.003, 25.754], ["Ru", -1.353, 2.345, 25.754], ["Ru", -2.705, 4.687, 25.754], ["Ru", 2.704, 0.003, 25.754], ["Ru", 1.352, 2.345, 25.754], ["Ru", -0.001, 4.687, 25.754], ["Ru", 5.408, 0.003, 25.754], ["Ru", 4.056, 2.345, 25.754], ["Ru", 2.704, 4.687, 25.754], ["Ru", -2.713, 6.242, 15.048], ["Ru", 0.011, 1.555, 15.03], ["Ru", -1.353, 3.915, 15.029], ["Ru", 0.008, 6.242, 15.048], ["Ru", 2.704, 1.569, 15.047], ["Ru", 1.252, 3.846, 14.992], ["Ru", 2.704, 6.362, 14.99], ["Ru", 5.398, 1.555, 15.03], ["Ru", 4.156, 3.846, 14.992], ["Ru", 0.001, 0.005, 12.892], ["Ru", -1.352, 2.342, 12.886], ["Ru", -2.7, 4.682, 12.892], ["Ru", 2.704, 0.001, 12.899], ["Ru", 1.348, 2.339, 12.892], ["Ru", -0.005, 4.682, 12.892], ["Ru", 5.407, 0.005, 12.892], ["Ru", 4.06, 2.339, 12.892], ["Ru", 2.704, 4.683, 12.908], ["Ru", -2.703, 6.246, 10.752], ["Ru", 0.002, 1.561, 10.747], ["Ru", -1.352, 3.905, 10.748], ["Ru", -0.001, 6.246, 10.752], ["Ru", 2.704, 1.56, 10.752], ["Ru", 1.352, 3.904, 10.753], ["Ru", 2.704, 6.246, 10.753], ["Ru", 5.407, 1.561, 10.747], ["Ru", 4.057, 3.904, 10.753], ["Ru", -1.353, 2.344, 17.188], ["Ru", -2.628, 4.682, 17.186], ["Ru", 2.704, 0.003, 17.187], ["Ru", 1.309, 2.281, 17.188], ["Ru", -0.077, 4.682, 17.186], ["Ru", 5.374, 0.073, 17.188], ["Ru", 4.099, 2.281, 17.188], ["Ru", 0.034, 0.073, 17.188], ["Ru", -2.709, 6.246, 19.337], ["Ru", 0.013, 1.558, 19.357], ["Ru", -1.353, 3.921, 19.357], ["Ru", 0.004, 6.246, 19.337], ["Ru", 2.704, 1.568, 19.336], ["Ru", 1.245, 3.845, 19.397], ["Ru", 2.704, 6.372, 19.399], ["Ru", 5.395, 1.558, 19.357], ["Ru", 4.163, 3.845, 19.397], ["Ru", 0.002, 0.011, 21.508], ["Ru", -1.353, 2.345, 21.512], ["Ru", -2.698, 4.686, 21.508], ["Ru", 2.704, 0.003, 21.502], ["Ru", 1.347, 2.342, 21.508], ["Ru", -0.007, 4.686, 21.508], ["Ru", 5.406, 0.011, 21.508], ["Ru", 4.061, 2.342, 21.508], ["Ru", 2.704, 4.688, 21.487], ["F", 2.704, 4.686, 16.166], ["F", 2.704, 4.69, 18.238]]}, "run_times": ["r²SCAN relaxation of a bulk crystal, in our DFT code (2 atoms): 9 s on 8 vCPUs (AMD EPYC).", "r²SCAN relaxation of the bulk crystals on their common plane lattice, in our DFT code (2 atoms): 14 s on 8 vCPUs (AMD EPYC).", "search for the stack's forms with the learned potentials PET-MAD-XS and PET-MAD, 4 runs (91 atoms): 1,149 to 1,466 s each on 16 vCPUs (AMD EPYC, Intel Xeon).", "r²SCAN relaxation of the stack, in our DFT code, 13 runs (89 to 91 atoms): 16 to 27 s each on one H200.", "r²SCAN single point of a strained bulk crystal, in our DFT code (2 atoms): 19 s on 8 vCPUs (AMD EPYC).", "r²SCAN single point, in our DFT code, 4 runs (54 to 91 atoms): 28 to 55 s each on one H200.", "search for the weakest cut with the learned potentials PET-MAD-XS and PET-MAD, 2 runs (91 atoms): 146 to 212 s each on 16 vCPUs (AMD EPYC).", "r²SCAN relaxation of one of the parted halves, in our DFT code, 9 runs (45 to 55 atoms): 8 to 17 s each on one H200.", "r²SCAN relaxation of one of the parted halves, in our DFT code, 3 runs (36 to 37 atoms): 68 to 84 s each on 16 vCPUs (AMD EPYC).", "PBEsol relaxation of a bulk crystal, in our DFT code (2 atoms): 10 s on 8 vCPUs (AMD EPYC).", "PBEsol single point, in our DFT code, 2 runs (54 to 91 atoms): 15 to 29 s each on one H200.", "RPBE relaxation of a bulk crystal, in our DFT code (2 atoms): 11 s on 8 vCPUs (AMD EPYC).", "RPBE single point, in our DFT code, 2 runs (54 to 91 atoms): 19 to 26 s each on one H200.", "r²SCAN single point, in our DFT code (37 atoms): 620 s on 16 vCPUs (AMD EPYC).", "PBEsol single point, in our DFT code (37 atoms): 272 s on 16 vCPUs (AMD EPYC).", "RPBE single point, in our DFT code (37 atoms): 336 s on 16 vCPUs (AMD EPYC).", "r²SCAN transmission in our DFT code, 3 runs (190 atoms): 116 to 135 s each on one H200.", "PBEsol transmission in our DFT code (190 atoms): 99 s on one H200.", "LAK transmission in our DFT code (190 atoms): 121 s on one H200."]}